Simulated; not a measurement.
{"subject": "A step of wet etching: the Zr–O bond of Zr(OH)F₂–OZr(OH)₃, attacked in water by water, with 3 further water molecules", "context": "The cluster is a free molecule that stands for one site of ZrO₂, with no lattice to hold it. A metal starts with at most four neighbours here, fewer than it has in many solids, and so may react far more easily than its film. Its levels include its uptake of water, which is taken to be fast, so they aren't like for like with a nonmetal's. It can take up only the case's own few waters, which it shares with any second metal, so it may still have too few. The etchant is met in rinses and every aqueous bath. Clusters and etchants are crossed systematically, so this needn't be a workable etch, and one step's rate isn't a film's etch rate.", "cluster_smiles": "[OH][Zr]([OH])([OH])[O:2][Zr:1]([OH])([F])[F]", "etchant_smiles": "[OH2:3]", "numbered_atoms": "1 is the centre, 2 leaves it, and 3 or an atom like it attacks. Protons on N, O, S and halogens are free to move, so the names are of the starting forms.", "total_charge": 0, "method": {"search": "A learned potential (OrbMol-v2), with a correction for the solvent that we fitted to DFT, searched at random for the complexes, intermediates and saddles, with protons passing directly or by way of the other molecules. It kept only paths on which the named etchant breaks the named bond, though a water may bind the centre too, and which leave the cluster's other bonds whole. So an attack by another of the molecules, on another bond or on a capping group may be faster. It also left out structures with a further bridge to a metal, which can be much lower. Most of that search ran on a quicker network that we taught to copy the potential, which then refined the lowest. A second search tried more of the waters on each metal, and other ways of sharing them and their protons, at the minima and saddles of the likelier paths, and a third did so again at those that then seemed to decide the barrier. DFT converged those that seemed clearly lower, and ωB97M-V chose among them. B3LYP-D4 binds each of a metal's ligands about 10 kJ/mol more weakly than ωB97M-V. That, and its liking for H₃O⁺, were then allowed for in choosing those forms, the paths and the side wells. All structures are closed shells, so no path by way of radicals, or of the solid's own electrons and holes, was searched.", "structures_and_vibrations": "B3LYP-D4 in PySCF, in a C-PCM continuum of water with SMD's radii (but at least 2 Å for metals), then converged the lowest candidates, followed each saddle downhill to both its ends by relaxations in short steps, and gave the vibrations, by differences of its forces. Its basis is def2-SVP on H to F, and def2-TZVP on heavier atoms without the main groups' f functions, with diffuse functions on N, chalcogens and halogens. Every structure, vibration and energy here is from DFT or beyond. ", "energies": "Final energies are single points by PySCF, in the def2-TZVPD basis with density fitting, in SMD's continuum of water at 25 °C, with SMD18's radii for Br and I and at least 2 Å for each metal. Elements past Kr have def2's scalar-relativistic core potentials, and there is no other relativity, no spin–orbit coupling and no counterpoise correction. The second continuum is C-PCM, with 1.2 times the van der Waals radii (1.32 Å for H, and at least 2.4 Å for metals) and no surface tensions. The values in a vacuum are on the same structures. There most ions with two or more negative charges don't bind their last electrons, which only the basis holds in. CCSD(T) is a composite estimate of its basis limit in a vacuum, with ωB97M-V's solvation energy added: Hartree–Fock in quadruple zeta, MP2's correlation extrapolated from triple and quadruple zeta (both by PySCF), and Psi4's DLPNO-CCSD(T) less its local MP2 in triple zeta, with its normal cut-offs, but for a tight one on pairs and looser ones on triples. The bases are jun-cc-pV(n+d)Z for H, B to F and Al to Cl, cc-pwCVnZ for the d block, and aug-cc-pwCVnZ less its highest diffuse shell for the heavier p block, with core potentials from Cu on. The d block's outer cores and the heavier p block's d shells are correlated, and other cores are frozen. On 14 small reactions of ours, the local approximation was 0.014 eV (0.6% of their mean size) from canonical CCSD(T) on average, and at most 0.04 eV (3%), and bound every complex a little too weakly.", "charges_and_bond_orders": "Charges, Wiberg's bond orders (both in intrinsic atomic orbitals) and frontier levels are ωB97M-V's in SMD. Atoms are numbered by their lines in that point's own structure, and angles are in degrees.", "free_energies": "A free energy adds to each method's energy the zero-point and thermal terms of a rigid rotor and harmonic oscillator, with Grimme's free-rotor entropy for soft modes, at 1 mol/L. Each state is the lowest arrangement that was found for it, with no symmetry number or entropy of conformers, so values are for one bond. Changes of conformer and of hydrogen bonds, the moves of protons away from an intermediate's centre or within the reactants' and products' complexes, and a metal's uptake of water are all taken to be fast.", "barriers_and_rates": "The barrier is the largest rise in free energy along the path, from the separate reactants, their complex, or any intermediate that is reached before that rise's top. B3LYP-D4, with estimated thermal terms, judges which minima off the path are so reached. But where such a minimum seemed deep enough to raise the barrier, and its way in lay within about 30 kJ/mol of that top, ωB97M-V at 25 °C settles it for all methods. Every method's barrier is along the path that is lowest by ωB97M-V, which needn't be its own lowest. Rates are Eyring's, with no tunnelling or recrossing. The continuum is that of pure water at 25 °C at every temperature, which is a rough stand-in for a hot or concentrated bath, and its own entropy is counted in the energy. Bringing molecules together costs a gas's entropy here, so a barrier from the separate reactants probably grows too fast with temperature, by roughly 15 kJ/mol in 100 K, and these rates give no reliable activation energy."}, "known_errors": "These calculations missed their check against measurements, in every method. On 31 measured rates of molecules in water, ωB97M-V's barriers are 13 kJ/mol (17%) off on average, which is over a hundredfold in rate. It orders 49 of 53 clearly different pairs of molecules' rates rightly, but its differences are about as far off as the measured ones are large. Against 19 etch rates of Si, Ge and their compounds, each taken as one site's barrier, it's 27 kJ/mol (30%) off, and orders only 16 of 21 clear pairs rightly, so it doesn't predict selectivities. Its 22 activation energies are 30 kJ/mol (51%) too low on average. No molecule tested an oxidation, fluoride's attack on Si, or any bond of Si or Ge but Si–O, and nothing tested HfO₂, ZrO₂, a low-k film or any III–V compound but AlN. For metals, ωB97M-V's barriers are 15 kJ/mol (29%) too low on average for eight exchanges on dissolved Al and Ga. Against nine etch rates of metals' oxides they are 44 (54%) too low, and order only 8 of 14 clear pairs rightly. In our own tests, three new searches in place of the one, with an earlier and less thorough way of following them up, moved 102 barriers by 4 kJ/mol (6%) on average, 13 of them by over 10, and by at most 26. Converging and vibrating the structures again in a triple-zeta basis on every atom moved 21 smaller cases' barriers by 1.2 kJ/mol (1.4%) on average, and by at most 4. The forces leave out the grid's response. Adding it, on a finer grid, moved 34 structures' free energies by 0.3 kJ/mol on average (0.4% of a typical barrier), and by at most 3.", "separate_reactants": {"about": "The zero of every level is the cluster alone at 1 mol/L, and the etchant together with its waters at 13.8 mol/L, which is pure water's 55.3 shared among such clusters, each in the continuum. Its metal has taken up no more water there, so the other levels include any that it then binds.", "cluster": {"centre": "Zr6", "centre's_charge": 1.95, "centre's_neighbours": [{"atoms": "Zr6–O5", "group": "O(Zr), which leaves", "length_ang": 1.943, "bond_order": 0.98, "charge": -0.83, "hydrogen_bonds_accepted": 0}, {"atoms": "Zr6–O7", "group": "OH", "length_ang": 1.963, "bond_order": 0.93, "charge": -0.86, "hydrogen_bonds_accepted": 0, "angle_from_the_leaving_atom": 101}, {"atoms": "Zr6–F8", "group": "F", "length_ang": 1.972, "bond_order": 0.7, "charge": -0.57, "hydrogen_bonds_accepted": 0, "angle_from_the_leaving_atom": 111}, {"atoms": "Zr6–F9", "group": "F", "length_ang": 1.972, "bond_order": 0.7, "charge": -0.57, "hydrogen_bonds_accepted": 0, "angle_from_the_leaving_atom": 111}], "highest_filled_eV": -11.079, "lowest_empty_eV": 0.494}, "etchant_with_its_waters": {"molecules": "4 H₂O", "highest_filled_eV": -11.552}}, "mechanism": "hydrolysis, in which the metal's uptake of water isn't counted as a step of its own", "lowest_path_found": [{"point": "the reactants' complex", "molecules": "Zr₂H₁₂O₉F₂", "free_energy_at_25_C_kJ_per_mol": {"ωB97M-V": -107.5, "PBE0-D3(BJ)": -76.3, "r²SCAN-D4": -97.2, "LC-ωPBE-D3(BJ)": -102.8, "ωB97M-V in C-PCM": -156.8}, "energy_without_thermal_terms_by_ωB97M-V_kJ_per_mol": -153.1, "centre": "Zr6", "centre's_charge": 1.81, "centre's_neighbours": [{"atoms": "Zr6–O5", "group": "OH(Zr), which leaves", "length_ang": 2.18, "bond_order": 0.45, "charge": -0.83, "hydrogen_bonds_accepted": 0}, {"atoms": "Zr6–O7", "group": "OH", "length_ang": 2.078, "bond_order": 0.64, "charge": -0.86, "hydrogen_bonds_accepted": 1, "angle_from_the_leaving_atom": 86}, {"atoms": "Zr6–F8", "group": "F", "length_ang": 2.008, "bond_order": 0.65, "charge": -0.6, "hydrogen_bonds_accepted": 0, "angle_from_the_leaving_atom": 167}, {"atoms": "Zr6–F9", "group": "F", "length_ang": 2.021, "bond_order": 0.62, "charge": -0.61, "hydrogen_bonds_accepted": 0, "angle_from_the_leaving_atom": 89}, {"atoms": "Zr6–O10", "group": "OH", "length_ang": 2.001, "bond_order": 0.86, "charge": -0.86, "hydrogen_bonds_accepted": 0, "angle_from_the_leaving_atom": 94}, {"atoms": "Zr6–O11", "group": "OH₂", "length_ang": 2.333, "bond_order": 0.29, "charge": -0.74, "hydrogen_bonds_accepted": 0, "angle_from_the_leaving_atom": 83}]}, {"point": "saddle 1", "what": "Between the two ends of its descents, Zr6–O5 breaks.", "unstable_mode_per_cm": "93i", "that_mode_mostly_changes": ["O5–Zr6"], "free_energy_at_25_C_kJ_per_mol": {"ωB97M-V": -54.5, "PBE0-D3(BJ)": -30.6, "r²SCAN-D4": -51.2, "LC-ωPBE-D3(BJ)": -50.5, "ωB97M-V in C-PCM": -96.3}, "energy_without_thermal_terms_by_ωB97M-V_kJ_per_mol": -101.6, "centre": "Zr6", "centre's_charge": 1.85, "centre's_neighbours": [{"atoms": "Zr6–O5", "group": "OH(Zr), which leaves", "length_ang": 3.224, "bond_order": 0.05, "charge": -0.84, "hydrogen_bonds_accepted": 0}, {"atoms": "Zr6–O7", "group": "OH", "length_ang": 1.98, "bond_order": 0.91, "charge": -0.84, "hydrogen_bonds_accepted": 0, "angle_from_the_leaving_atom": 170}, {"atoms": "Zr6–F8", "group": "F", "length_ang": 2.017, "bond_order": 0.63, "charge": -0.61, "hydrogen_bonds_accepted": 0, "angle_from_the_leaving_atom": 77}, {"atoms": "Zr6–F9", "group": "F", "length_ang": 2.016, "bond_order": 0.61, "charge": -0.6, "hydrogen_bonds_accepted": 1, "angle_from_the_leaving_atom": 59}, {"atoms": "Zr6–O10", "group": "OH", "length_ang": 2.067, "bond_order": 0.65, "charge": -0.86, "hydrogen_bonds_accepted": 1, "angle_from_the_leaving_atom": 78}, {"atoms": "Zr6–O11", "group": "OH", "length_ang": 2.092, "bond_order": 0.62, "charge": -0.86, "hydrogen_bonds_accepted": 1, "angle_from_the_leaving_atom": 86}]}, {"point": "the products' complex", "molecules": "ZrH₆O₄F₂ + ZrH₆O₅", "free_energy_at_25_C_kJ_per_mol": {"ωB97M-V": -67.9, "PBE0-D3(BJ)": -48.0, "r²SCAN-D4": -65.3, "LC-ωPBE-D3(BJ)": -67.0, "ωB97M-V in C-PCM": -117.4}, "energy_without_thermal_terms_by_ωB97M-V_kJ_per_mol": -116.7, "centre": "Zr6", "centre's_charge": 1.8, "centre's_neighbours": [{"atoms": "Zr6–O5", "group": "OH(Zr), which leaves", "length_ang": 4.35, "bond_order": 0, "charge": -0.84, "hydrogen_bonds_accepted": 1}, {"atoms": "Zr6–O7", "group": "OH₂", "length_ang": 2.277, "bond_order": 0.34, "charge": -0.73, "hydrogen_bonds_accepted": 0}, {"atoms": "Zr6–F8", "group": "F", "length_ang": 1.992, "bond_order": 0.67, "charge": -0.59, "hydrogen_bonds_accepted": 0}, {"atoms": "Zr6–F9", "group": "F", "length_ang": 2.016, "bond_order": 0.63, "charge": -0.61, "hydrogen_bonds_accepted": 0}, {"atoms": "Zr6–O10", "group": "OH", "length_ang": 1.983, "bond_order": 0.91, "charge": -0.84, "hydrogen_bonds_accepted": 0}, {"atoms": "Zr6–O11", "group": "OH", "length_ang": 2.08, "bond_order": 0.64, "charge": -0.86, "hydrogen_bonds_accepted": 1}, {"atoms": "Zr6–O12", "group": "OH₂", "length_ang": 2.241, "bond_order": 0.37, "charge": -0.72, "hydrogen_bonds_accepted": 0}]}], "barrier": {"at_25_C_kJ_per_mol": {"ωB97M-V": 53.0, "PBE0-D3(BJ)": 45.7, "r²SCAN-D4": 46.0, "LC-ωPBE-D3(BJ)": 52.3, "ωB97M-V in C-PCM": 60.5}, "range_over_the_methods_kJ_per_mol": 14.8, "that_range_as_percent_of_ωB97M-V's_barrier": 28, "by_ωB97M-V_it_runs": "from the reactants' complex to saddle 1", "its_parts_by_ωB97M-V_kJ_per_mol": {"energy_in_a_vacuum": 51.2, "the_continuum": 0.3, "zero_point_energy": -0.8, "thermal_enthalpy": -2.9, "minus_T_times_entropy": 5.2}, "the_same_rise_by_the_structures'_B3LYP-D4_kJ_per_mol": 51.7}, "rates": [{"celsius": 25, "barrier_by_ωB97M-V_kJ_per_mol": 53.0, "log10_of_the_rate_per_second_in_pure_water": {"ωB97M-V": 3.5, "PBE0-D3(BJ)": 4.8, "r²SCAN-D4": 4.7, "LC-ωPBE-D3(BJ)": 3.6, "ωB97M-V in C-PCM": 2.2}}, {"celsius": 80, "barrier_by_ωB97M-V_kJ_per_mol": 54.0, "log10_of_the_rate_per_second_in_pure_water": {"ωB97M-V": 4.9, "PBE0-D3(BJ)": 6.0, "r²SCAN-D4": 5.9, "LC-ωPBE-D3(BJ)": 5.0, "ωB97M-V in C-PCM": 3.8}}, {"celsius": 160, "barrier_by_ωB97M-V_kJ_per_mol": 55.7, "log10_of_the_rate_per_second_in_pure_water": {"ωB97M-V": 6.2, "PBE0-D3(BJ)": 7.1, "r²SCAN-D4": 7.1, "LC-ωPBE-D3(BJ)": 6.3, "ωB97M-V in C-PCM": 5.3}}], "net_reaction": {"about": "That bond's reaction with the neutral reagent, between separate molecules in the continuum with no explicit water, each at 1 mol/L but for water, which is pure. Against eight measured equilibria, ωB97M-V's net reactions are 28 kJ/mol (109%) too favourable for the four in which HF replaces a borate's OH, and 6 (47%) off on average for the rest.", "smiles": "O + [OH][Zr]([OH])([OH])[O][Zr]([OH])([F])[F] >> [OH][Zr]([OH])([F])[F] + [OH][Zr]([OH])([OH])[OH]", "free_energy_at_25_C_kJ_per_mol": {"ωB97M-V": 2.8, "PBE0-D3(BJ)": 6.5, "r²SCAN-D4": 6.5, "LC-ωPBE-D3(BJ)": 2.8, "CCSD(T)": 12.6, "ωB97M-V in C-PCM": -4.8}, "energy_without_thermal_terms_by_ωB97M-V_kJ_per_mol": 43.5}, "starts_in_the_search": 11774, "series": ["M(OH)F₂–OM(OH)₃, in which what changes is the element M", "Zr(OH)F₂–OZr(OH)₃ with each etchant"], "structures_ang": {"the separate cluster": ["O 0.223 2.885 -0.393", "Zr -0.241 1.010 -0.826", "O 1.394 -0.092 -1.196", "O -1.429 1.074 -2.418", "O -1.069 0.024 0.686", "Zr -0.503 -1.478 1.780", "O 1.194 -1.950 0.912", "F -1.767 -2.981 1.608", "F -0.160 -0.904 3.635", "H 0.489 3.248 0.464", "H 2.247 0.237 -1.514", "H -1.834 0.324 -2.876", "H 1.455 -1.398 0.137"], "the reactants' complex": ["O 0.349 1.823 0.695", "Zr -1.536 0.683 0.126", "O -1.484 0.230 2.428", "O -1.139 1.025 -1.836", "O -0.133 -0.981 0.173", "Zr 1.830 -1.442 -0.655", "O 2.382 0.463 -0.033", "F 3.500 -1.612 -1.757", "F 1.034 -3.041 -1.599", "O 2.413 -2.482 0.952", "O 1.014 -0.298 -2.517", "O -2.476 2.366 0.673", "O -3.126 -0.503 -0.025", "H 0.442 2.134 1.608", "H -2.281 0.444 2.941", "H -1.207 1.896 -2.255", "H 3.020 1.012 -0.511", "H -2.153 3.168 1.104", "H 2.743 -2.153 1.799", "H 0.176 0.232 -2.329", "H 0.828 -0.834 -3.302", "H -1.211 -0.658 2.712", "H -0.533 -1.766 0.580", "H 1.212 1.328 0.449", "H -3.663 -1.035 0.576"], "saddle 1": ["O 0.019 1.842 2.842", "Zr -0.877 0.905 1.319", "O 0.830 -0.572 1.485", "O -2.665 1.752 1.414", "O -0.084 1.826 -0.261", "Zr 1.439 -0.067 -2.381", "O 2.603 -0.954 -3.714", "F 0.723 1.423 -3.538", "F 2.447 1.326 -1.329", "O -0.469 -0.863 -2.391", "O 1.797 -1.327 -0.750", "O -1.766 -0.699 2.790", "O -1.558 -0.731 -0.071", "H 0.885 1.689 3.243", "H 1.245 -0.894 0.599", "H -3.578 1.587 1.680", "H 2.451 -0.996 -4.670", "H 0.861 1.991 -0.416", "H -1.094 -0.539 -3.057", "H 1.573 -2.264 -0.846", "H 1.562 -0.325 2.071", "H -2.353 -0.369 3.490", "H -1.141 -1.300 3.226", "H -1.139 -0.815 -1.002", "H -1.709 -1.627 0.266"], "the products' complex": ["O -1.905 -0.687 -0.761", "Zr -0.939 0.557 -2.068", "O -1.764 2.226 -2.826", "O -1.048 -0.582 -3.655", "O 1.099 0.521 -1.880", "Zr 1.126 -0.813 2.261", "O 2.137 0.155 0.464", "F 2.563 0.194 3.205", "F 2.247 -2.463 1.973", "O 0.182 -1.509 3.860", "O -0.269 0.708 1.999", "O -0.084 -1.852 0.688", "O -0.811 1.858 -0.211", "H -2.603 -0.357 -0.176", "H -1.954 2.299 -3.772", "H -1.052 -1.116 -4.455", "H 2.774 0.871 0.606", "H 1.631 0.096 -2.569", "H -0.514 -1.231 4.468", "H -1.066 0.720 2.549", "H -0.579 1.421 0.689", "H -0.815 -1.417 0.136", "H 0.266 -2.602 0.184", "H 1.729 0.295 -0.455", "H -0.349 2.708 -0.254"]}, "run_times": ["search by a learned potential (OrbMol-v2) plus a model of solvation (25 atoms): 735 s on 32 vCPUs (AMD EPYC).", "convergence of saddles, with the descents to their ends, by B3LYP-D4 in C-PCM water, in PySCF, 2 runs (25 atoms): 727 to 765 s each on 16 vCPUs (AMD EPYC).", "relaxation of the lowest candidates by B3LYP-D4 in C-PCM water, in PySCF, 3 runs (25 atoms): 468 to 834 s each on 16 vCPUs (AMD EPYC, Intel Xeon).", "search by a learned potential (OrbMol-v2) plus a model of solvation, 5 runs (12 to 25 atoms): 117 to 850 s each on 16 vCPUs (AMD EPYC).", "vibrations by B3LYP-D4 in C-PCM water, in PySCF, 3 runs (25 atoms): 558 to 812 s each on 32 vCPUs (AMD EPYC, Intel Xeon).", "def2-TZVPD single points in PySCF, in four functionals in SMD water, and in ωB97M-V also in C-PCM and a vacuum, 5 runs (25 atoms): 655 to 899 s each on 8 vCPUs (AMD EPYC, Intel Xeon).", "relaxation of the lowest candidates by B3LYP-D4 in C-PCM water, in PySCF (13 atoms): 307 s on 8 vCPUs (AMD EPYC).", "vibrations by B3LYP-D4 in C-PCM water, in PySCF (13 atoms): 209 s on 16 vCPUs (AMD EPYC).", "relaxation of the lowest candidates by B3LYP-D4 in C-PCM water, in PySCF, 4 runs (3 to 12 atoms): 17 to 284 s each on 4 vCPUs (AMD EPYC).", "vibrations by B3LYP-D4 in C-PCM water, in PySCF, 4 runs (3 to 12 atoms): 7 to 235 s each on 4 vCPUs (AMD EPYC, Intel Xeon).", "search by a learned potential (OrbMol-v2) plus a model of solvation, 3 runs (3 to 9 atoms): 10 to 228 s each on 4 vCPUs (AMD EPYC).", "def2-TZVPD single points in PySCF, in four functionals in SMD water, and in ωB97M-V also in C-PCM and a vacuum, 5 runs (3 to 13 atoms): 18 to 458 s each on 4 vCPUs (AMD EPYC)."]}